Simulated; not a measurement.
{"formula": "Hf2NiAs", "space_group": "P2_1/m", "property": "relaxed structure and formation energy", "method": {"name": "r²SCAN", "program": "dft", "known_error": "On compounds other than oxides and halides in our tests, it missed measured formation enthalpies by 0.06 eV per atom and volumes by 1.6% on average. Its competing phases and elements may have used any of our builds. Put on one zero, their energies agreed within 0.13 meV per atom in nine of ten, but about one magnetic run in fifty ended in another state."}, "notes": ["A learned potential took the relaxation's first steps, and DFT finished it. No distortion of lower symmetry was looked for, except any that an order of spins or orbitals brings, so the crystal may be unstable against one.", "The values with spin–orbit coupling rest on a further run, with no atom moved. All the others leave it out.", "The hull is built from a list of measured and predicted phases of these elements, in the same method. Most of those were relaxed by a learned potential and then loosely by DFT, which in a few left the potential's cell as it was.", "In our tests the cohesive energies of 22 transition metals missed by 0.4 eV per atom on average, and a compound carries its elements' errors in proportion.", "The states at the Fermi level are averaged over about 0.1 eV.", "A label such as Hf1 counts that element's sites, in the structure's order.", "The formation energy is relative to hcp Hf, ferromagnetic fcc Ni and black As (not its usual form).", "Our list of phases has no other structure of this formula, so none was compared."], "structure": {"cell": {"a": 5.253, "b": 3.65, "c": 7.534, "beta": 109.27}, "sites": [["Hf", "2e", 0.2044, 0.25, 0.42], ["Hf", "2e", 0.7301, 0.25, 0.934], ["Ni", "2e", 0.1362, 0.25, 0.7959], ["As", "2e", 0.6339, 0.25, 0.2915]], "relaxed_in": "r²SCAN", "before_relaxation": {"source": "a calculated one, made by putting other elements into a structure from the Materials Project or the Crystallography Open Database and relaxing it with the learned potential PET-OMat", "space_group": "P2_1/m", "cell": {"a": 5.296, "b": 3.669, "c": 7.546, "beta": 109.91}, "sites": [["Hf", "2e", 0.207, 0.25, 0.4174], ["Hf", "2e", 0.7345, 0.25, 0.9348], ["Ni", "2e", 0.1347, 0.25, 0.7936], ["As", "2e", 0.6341, 0.25, 0.29]]}}, "values": {"formation_energy_eV_per_atom": -0.86, "energy_above_hull_meV_per_atom": 0, "cohesive_energy_eV_per_atom": 5.92, "band_gap_eV": 0.0, "states_at_fermi_level_per_eV_per_atom": 0.54, "unenhanced_sommerfeld_coefficient_mJ_per_K2_per_mol_of_atoms": 1.27, "density_g_per_cm3": 11.95, "volume_Å3_per_atom": 17.04, "magnetic_order": "none", "formation_energy_with_spin_orbit_eV_per_atom": -0.861, "band_gap_with_spin_orbit_eV": 0.0, "states_at_fermi_level_with_spin_orbit_per_eV_per_atom": 0.54, "dimensions_of_bonding": 3, "is_polar": false, "nearest_neighbours_Å": {"Ni–As": 2.4, "Hf–Ni": 2.65}, "neighbours": {"Hf1": "3 Ni (2 at 2.69 and 1 at 2.97 Å), 4 As (1 at 2.73, 2 at 2.75 and 1 at 2.83 Å) and 9 Hf at 3.33 to 3.69 Å", "Hf2": "4 Ni (2 at 2.65, 1 at 2.66 and 1 at 2.95 Å), 3 As (2 at 2.78 and 1 at 2.90 Å) and 9 Hf at 3.24 to 3.69 Å", "Ni": "2 As at 2.40 Å (99° apart) and 7 Hf at 2.65 to 2.97 Å", "As": "2 Ni at 2.40 Å (99° apart) and 7 Hf at 2.73 to 2.90 Å"}, "shortest_distances_of_other_pairs_Å": {"Ni–Ni": 3.65}, "lowest_mixture_of_other_formulas": [{"formula": "HfAs", "space_group": "P6_3/mmc", "share_of_atoms": 0.5, "formation_energy_eV_per_atom": -1.151, "structure_is_from": "the Materials Project"}, {"formula": "HfNi", "space_group": "Cmcm", "share_of_atoms": 0.5, "formation_energy_eV_per_atom": -0.5, "structure_is_from": "the Materials Project"}], "energy_above_that_mixture_meV_per_atom": -34}, "notes_on_the_results": {"notes": ["Through its 4 As, Hf1 shares edges with 5 Hf, and corners with 14 Hf (Hf–As–Hf 75 to 153°). Through its 3 As, Hf2 shares edges with 3 Hf, and corners with 12 Hf (Hf–As–Hf 75 to 153°). That count leaves out Ni.", "The relaxed crystal is itself among the listed phases, one built by analogy with a form of Hf₂NiP.", "No lower state came from starting with parallel or opposed spins."]}, "run_times": {"relaxation_and_ground_state": ["The learned potential PET-OMat, first guess at the structure, which DFT may not use (8 atoms): 9 s on 4 vCPUs (AMD EPYC).", "r²SCAN single point, 9 runs (8 atoms): from 16 s (270 k-points, light settings) to 54 s (240 k-points, spin-polarised, light settings) on 4 vCPUs (AMD EPYC), summing to 4.9 min.", "r²SCAN single point, 5 runs: from 14 s (8 atoms, 630 k-points) to 29 s (16 atoms, 135 k-points, spin-polarised, light settings) on 16 vCPUs (AMD EPYC), summing to 1.9 min.", "r²SCAN relaxation (8 atoms, 270 k-points, 6 steps): 16 s on 16 vCPUs (AMD EPYC).", "r²SCAN single point with band energies (8 atoms, 320 k-points, bands at 452 k-points): 19 s on 16 vCPUs (AMD EPYC).", "r²SCAN single point with density of states (8 atoms, 150 k-points, 1,200-point k-mesh for the density of states): 13 s on 16 vCPUs (AMD EPYC).", "r²SCAN+SOC single point with density of states (8 atoms, 150 k-points, 1,200-point k-mesh for the density of states): 45 s on 16 vCPUs (AMD EPYC).", "Together these used 75 vCPU-minutes."]}}